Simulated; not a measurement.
{"formula": "BaAuScSe3", "space_group": "P2_1/m", "property": "spin–orbit splittings at the band edges", "method": {"name": "r²SCAN with spin–orbit coupling", "program": "dft", "known_error": "In our tests on 11 semiconductors with no atom heavier than tellurium, r²SCAN's split-off energies were typically 5% under the measured ones (in Carrier and Wei, arXiv:cond-mat/0403409), while its gaps are usually too narrow, and its spin splittings have had only one test against measurement (Sakano et al., arXiv:1205.3005)."}, "notes": ["The bands, and so the gap, were made self-consistent with spin–orbit coupling, with no atom moved.", "The crystal has an inversion, which with time reversal keeps every level twofold, so no band's spins are split."], "caution": "The crystal's structure or ground state is in some doubt; see the notes after the results.", "values": {"r²SCAN_gap_without_the_coupling_eV": 0.41, "r²SCAN_gap_with_the_coupling_eV": 0.38, "valence_top_at": "Γ", "conduction_bottom_at": "Γ", "valence_spin_splitting_meV": 0, "valence_spin_splitting_coefficient_α_eV_Å": 0, "conduction_spin_splitting_meV": 0, "conduction_spin_splitting_coefficient_α_eV_Å": 0}, "structure": {"cell": {"a": 8.203, "b": 4.094, "c": 9.461, "beta": 107.13}, "sites": [["Ba", "2e", 0.2203, 0.25, 0.2613], ["Au", "2e", 0.099, 0.25, 0.5937], ["Sc", "2e", 0.6807, 0.25, 0.1575], ["Se", "2e", 0.1026, 0.25, 0.8697], ["Se", "2e", 0.5489, 0.25, 0.8597], ["Se", "2e", 0.7159, 0.25, 0.4528]], "relaxed_in": "r²SCAN+rVV10", "starting_structure": "a calculated one from the Alexandria database"}, "ground_state": {"method": "r²SCAN+rVV10", "program": "dft", "energy_above_hull_meV_per_atom": 45, "magnetic_order": "none"}, "notes_on_the_results": {"notes": ["Without the coupling, neither edge is a threefold level that lies clear of the other bands, so no split-off energy is given.", "The remaining notes are on the crystal's structure and ground state.", "In r²SCAN+rVV10, a gap as narrow as this crystal's is often half the real one, or less."]}, "run_times": {"this_property": ["r²SCAN single point, 2 runs (12 atoms): 13 s (36 k-points) and 25 s (140 k-points) on 4 vCPUs (AMD EPYC).", "r²SCAN single point with band energies (12 atoms, 80 k-points, bands at 141 k-points): 24 s on 16 vCPUs (AMD EPYC).", "r²SCAN single point with band energies (12 atoms, 80 k-points, bands at 5 k-points): 19 s on 4 vCPUs (AMD EPYC).", "r²SCAN+SOC single point with band energies (12 atoms, 48 k-points, with a search for the band edges over many further k-points): 22 s on 16 vCPUs (AMD EPYC).", "Together these used 16 vCPU-minutes."]}}